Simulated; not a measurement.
{"formula": "MnTiS4", "space_group": "C2/m", "property": "relaxed structure and formation energy", "method": {"name": "r²SCAN+rVV10", "program": "dft", "known_error": "On layered crystals in our tests, it missed measured formation enthalpies by 0.08 eV per atom and volumes by 1.9% on average. Its competing phases and elements may have used any of our builds. Put on one zero, their energies agreed within 0.13 meV per atom in nine of ten, but about one magnetic run in fifty ended in another state."}, "notes": ["A learned potential took the relaxation's first steps, and DFT finished it. No distortion of lower symmetry was looked for, except any that an order of spins or orbitals brings, so the crystal may be unstable against one.", "The hull is built from a list of measured and predicted phases of these elements, in the same method. Most of those were relaxed by a learned potential and then loosely by DFT, which in a few left the potential's cell as it was.", "In our tests the cohesive energies of 22 transition metals missed by 0.4 eV per atom on average, and a compound carries its elements' errors in proportion.", "A label such as S1 counts that element's sites, in the structure's order.", "Our list of phases has no other structure of this formula, so none was compared.", "Its gap is called direct or indirect in the zone of the magnetic cell, which is twice as large as the crystal's primitive cell and folds its bands.", "r²SCAN+rVV10 can choose the wrong magnetic order, or give one to a crystal that really has none."], "caution": "Some of these results are doubtful; see the notes after them.", "values": {"formation_energy_eV_per_atom": -1.131, "energy_above_hull_meV_per_atom": 27, "cohesive_energy_eV_per_atom": 4.58, "band_gap_eV": 0.08, "gap_is_direct": false, "least_direct_gap_eV": 0.26, "density_g_per_cm3": 3.41, "volume_Å3_per_atom": 18.74, "magnetic_order": "antiferromagnetic", "kind_of_order_is_decided_in_this_method": true, "net_moment_μB_per_formula_unit": 0.0, "dimensions_of_bonding": 2, "is_polar": false, "nearest_neighbours_Å": {"Mn–S": 2.35, "Ti–S": 2.41}, "neighbours": {"Mn": "6 S at 2.35 Å [MnS₆ octahedron]", "Ti": "6 S (4 at 2.41 and 2 at 2.42 Å) [TiS₆ octahedron]", "S1": "1 Mn at 2.35 Å and 2 Ti at 2.41 Å", "S2": "2 Mn at 2.35 Å and 1 Ti at 2.42 Å"}, "shortest_distances_of_other_pairs_Å": {"Mn–Ti": 3.36, "Mn–Mn": 3.38, "Ti–Ti": 3.38}, "lowest_mixture_of_other_formulas": [{"formula": "MnS2", "space_group": "P-3m1", "share_of_atoms": 0.5, "formation_energy_eV_per_atom": -0.8, "structure_is_by_analogy": true}, {"formula": "TiS2", "space_group": "P-3m1", "share_of_atoms": 0.5, "formation_energy_eV_per_atom": -1.515, "structure_is_from": "the Materials Project"}], "energy_above_that_mixture_meV_per_atom": 27}, "structure": {"cell": {"a": 12.813, "b": 3.376, "c": 5.802, "beta": 116.34}, "sites": [["Mn", "2a", 0, 0, 0], ["Ti", "2d", 0, 0.5, 0.5], ["S", "4i", 0.1212, 0, 0.4449], ["S", "4i", 0.3814, 0, 0.0397]], "relaxed_in": "r²SCAN+rVV10", "before_relaxation": {"source": "a calculated one from the Open Quantum Materials Database", "space_group": "C2/m", "cell": {"a": 13.642, "b": 3.345, "c": 5.73, "beta": 114.25}, "sites": [["Mn", "2a", 0, 0, 0], ["Ti", "2d", 0, 0.5, 0.5], ["S", "4i", 0.1142, 0, 0.437], ["S", "4i", 0.3889, 0, 0.0458]]}}, "notes_on_the_results": {"notes": ["Through its 6 S, Mn shares edges with 2 Mn and 4 Ti. Through its 6 S, Ti shares edges with 4 Mn and 2 Ti.", "The strongest bonds, judged by their lengths, form layers, and the shortest contact between those is S–S at 3.50 Å.", "The formation energy is relative to antiferromagnetic δ-Mn (lower in r²SCAN+rVV10 than its usual form), ω-Ti (lower in r²SCAN+rVV10 than its usual form) and orthorhombic S₈.", "Calculated moments can open a gap as narrow as this crystal's in one that is really a metal, as r²SCAN's do in TaSe₂, though a real gap may also be wider."]}, "run_times": {"relaxation_and_ground_state": ["The learned potential PET-OMat, first guess at the structure, which DFT may not use (6 atoms): 11 s on 4 vCPUs (AMD EPYC).", "r²SCAN+rVV10 single point, 3 runs (6 atoms): from 12 s (288 k-points, light settings) to 17 s (288 k-points, spin-polarised, light settings) on 4 vCPUs (Intel Xeon), summing to 42 s.", "r²SCAN+rVV10 single point, 14 runs (spin-polarised, light settings): from 6 s (6 atoms, 432 k-points) to 23 s (24 atoms, 72 k-points) on 16 vCPUs, summing to 2.8 min.", "r²SCAN+rVV10 relaxation, 5 runs (spin-polarised): from 13 s (6 atoms, 384 k-points, 4 steps) to 55 s (6 atoms, 972 k-points, 4 steps) on 16 vCPUs (Intel Xeon), summing to 2.8 min.", "r²SCAN+rVV10 single point with band energies, 3 runs (12 atoms, 480 k-points, spin-polarised): from 27 s (bands at 15 k-points) to 51 s (bands at 278 k-points) on 16 vCPUs (Intel Xeon), summing to 1.8 min.", "Together these used 2.0 vCPU-hours."]}}